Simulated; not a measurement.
{"formula": "PbPdF4", "space_group": "I4/mcm", "property": "Seebeck coefficient against doping and temperature", "of": {"carriers": "electrons"}, "method": {"name": "Boltzmann equation at a constant relaxation time, on r²SCAN's bands with spin–orbit coupling", "program": "The DFT code and BoltzTraP2 26.3.1", "known_error": "In our only tests with gaps over 1 eV in r²SCAN, on three oxides and TiCoSb, whose gaps reach 2.2 eV, it fell short of all 14 measured coefficients, typically by a third."}, "notes": ["BoltzTraP2 interpolated the bands from 53 k-points that symmetry leaves distinct, and misses further points near the edges by about 1 meV.", "Each mass is that of one parabolic band with as many electrons and the same conductivity or Seebeck coefficient. Those are of the electrons alone, and count the undoped crystal's own among them.", "The values without an axis are for grains of all orientations side by side.", "While one sign of carrier conducts, the coefficient depends on how the relaxation time changes with energy, and not on its length. The second set of values has scattering in proportion to the density of states, which in doped crystals missed measurements by more, nearly always falling short, and sometimes had the wrong sign.", "Doping only moves the Fermi level in the static crystal's bands, which is crude at 10²¹ per cm³. Phonon drag and polarons are left out, and whether the crystal can be so doped or so heated isn't calculated.", "The remaining notes are on the crystal's structure and ground state.", "Without spin–orbit coupling, the gap in r²SCAN of a compound of Pb, Bi or Po can be far wider than the real one, as it is in PbTe and Bi₂Te₃.", "With spin–orbit coupling a gap in r²SCAN is usually too narrow, so it needn't be nearer the real one than the gap without."], "caution": "Some of these results are doubtful; see the notes after them.", "structure": {"cell": {"a": 5.897, "c": 10.783}, "sites": [["Pb", "4a", 0, 0, 0.25], ["Pd", "4d", 0, 0.5, 0], ["F", "16l", 0.1686, 0.6686, 0.1301]], "relaxed_in": "r²SCAN", "starting_structure": "a calculated one from the Materials Project"}, "values": {"net_doping_per_cm3": [1e+18, 1e+19, 1e+20, 1e+21], "seebeck_coefficient_microvolt_per_K": {"300 K": [-512, -316, -140, -56], "600 K": [-618, -421, -233, -101], "900 K": [-675, -490, -297, -135]}, "seebeck_coefficient_with_scattering_by_density_of_states_microvolt_per_K": {"300 K": [-454, -260, -93, -10], "600 K": [-545, -348, -160, -28], "900 K": [-595, -405, -212, -53]}, "seebeck_coefficient_by_axis_microvolt_per_K": {"a": {"300 K": [-509, -313, -138, -56], "600 K": [-616, -419, -232, -101], "900 K": [-672, -489, -296, -135]}, "c": {"300 K": [-514, -318, -142, -55], "600 K": [-621, -423, -235, -100], "900 K": [-678, -491, -299, -135]}}, "conductivity_over_relaxation_time_1e18_per_ohm_m_s": {"300 K": [0.024, 0.24, 2.3, 18], "600 K": [0.021, 0.21, 2.1, 17], "900 K": [0.02, 0.19, 1.8, 15]}, "conductivity_over_relaxation_time_by_axis_1e18_per_ohm_m_s": {"a": {"300 K": [0.019, 0.19, 1.8, 14], "600 K": [0.017, 0.17, 1.6, 13], "900 K": [0.015, 0.14, 1.4, 12]}, "c": {"300 K": [0.034, 0.34, 3.3, 27], "600 K": [0.031, 0.31, 3.0, 25], "900 K": [0.029, 0.27, 2.7, 22]}}, "undoped_seebeck_coefficient_microvolt_per_K": {"900 K": -703}, "undoped_seebeck_coefficient_with_scattering_by_density_of_states_microvolt_per_K": {"900 K": -692}, "undoped_seebeck_coefficient_by_axis_microvolt_per_K": {"a": {"900 K": -680}, "c": {"900 K": -727}}, "undoped_conductivity_over_relaxation_time_1e18_per_ohm_m_s": {"900 K": 0.0056}, "undoped_conductivity_over_relaxation_time_by_axis_1e18_per_ohm_m_s": {"a": {"900 K": 0.0043}, "c": {"900 K": 0.0081}}, "undoped_carriers_of_each_sign_per_cm3": {"900 K": 2.8e+17}, "fermi_level_above_the_conduction_band_bottom_eV": {"300 K": [-0.09, -0.03, 0.06, 0.24], "600 K": [-0.24, -0.12, 0.02, 0.22], "900 K": [-0.41, -0.24, -0.05, 0.19]}, "conductivity_mass_in_electron_masses": {"300 K": [1.2, 1.2, 1.2, 1.6], "600 K": [1.3, 1.3, 1.4, 1.7], "900 K": [1.5, 1.5, 1.6, 1.9]}, "seebeck_mass_in_electron_masses": {"300 K": [1.2, 1.2, 1.2, 1.9], "600 K": [1.3, 1.3, 1.4, 1.8], "900 K": [1.5, 1.5, 1.5, 1.8]}, "highest_power_factor_over_relaxation_time_1e10_W_per_m_K2_s": {"300 K": 5.6, "600 K": 17, "900 K": 28}, "doping_at_that_power_factor_per_cm3": {"300 K": 1e+21, "600 K": 1e+21, "900 K": 9e+20}, "seebeck_coefficient_at_that_power_factor_microvolt_per_K": {"300 K": -56, "600 K": -102, "900 K": -144}, "with_a_coefficient_of_at_least_100_microvolt_per_K": {"highest_power_factor_over_relaxation_time_1e10_W_per_m_K2_s": {"300 K": 4.5}, "doping_at_that_power_factor_per_cm3": {"300 K": 1e+20}, "seebeck_coefficient_at_that_power_factor_microvolt_per_K": {"300 K": -126}}, "gap_of_these_bands_eV": 1.26}, "ground_state": {"method": "r²SCAN", "program": "dft", "energy_above_hull_meV_per_atom": 0, "magnetic_order": "none"}, "notes_on_the_results": {"notes": ["The undoped crystal's own electrons and holes change the coefficient by 10 μV/K or more up to 10¹⁸ per cm³ at 900 K, and the second set's often at heavier doping and lower temperature too. Those values hang on the gap, and on giving electrons and holes the same relaxation time. r²SCAN usually makes a gap too narrow. HSE06 gives these bands a gap of 2.87 eV.", "The bands have a gap of 1.26 eV, against a gap of 1.42 eV without spin–orbit coupling.", "Within 0.3 eV of their bottom, the conduction bands have minima at Γ (one valley) and at Γ (one valley, 0.19 eV higher).", "The undoped values hang on the gap, and the coefficient above all on the assumption that electrons and holes have the same relaxation time. At 300 and 600 K the gap is too wide for the sums to give them.", "The highest power factor is sought among the dopings of 10¹⁷ to 10²¹ per cm³ that give the coefficient the carriers' own sign, and leave the Fermi level within 0.5 eV of the gap. At 300 K it is still rising at one of those limits. At 300 K its coefficient is under 100 μV/K in size, so the carriers' own conduction of heat would leave a poor thermoelectric."]}, "run_times": {"this_property": ["r²SCAN+SOC single point with band energies, 2 runs (12 atoms, 75 k-points): 10 s (bands at 27 k-points) and 16 s (bands at 63 k-points) on 16 vCPUs (AMD EPYC).", "r²SCAN+SOC single point with band energies (12 atoms, 75 k-points, bands at 3 k-points): 13 s on 4 vCPUs (AMD EPYC).", "BoltzTraP2, band interpolation and Boltzmann transport (12 atoms, 10 bands, 53 irreducible k-points): 8 s on 4 vCPUs (Intel Xeon).", "BoltzTraP2, band interpolation and search for valleys (12 atoms, 10 bands, 53 irreducible k-points): 3 s on 4 vCPUs (Intel Xeon).", "Together these used 8.5 vCPU-minutes."]}}